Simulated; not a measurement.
{"formula": "Li2CeS3", "space_group": "C2/m", "property": "refractive index and optical absorption", "method": {"name": "r²SCAN by independent particles, moved to HSE06's gap, without excitons, local fields, phonons or spin–orbit coupling", "program": "dft", "known_error": "In our tests on 54 crystals with direct gaps over 1.2 eV, it missed the refractive index measured below the gap by 3% on average, while Abbe numbers were about a quarter too high, and absorption near the edge was often only half the measured."}, "notes": ["r²SCAN misplaces the f levels of Ce, so the transitions from or to them are unreliable.", "The onsets share the error of HSE06's gap. In our three tests on gaps that end in an empty f level, HSE06 without spin–orbit coupling lay 0 to 1.1 eV above the measured optical gap.", "Coordinates of k are in the reciprocal axes of the conventional cell.", "The remaining notes are on the crystal's structure and ground state.", "r²SCAN leaves the 4f electron of trivalent Ce at the Fermi level, which can make an insulator a metal. A partly filled 4f shell has several states in r²SCAN, and a calculation can end in one that is up to 0.1 eV per atom above the lowest.", "The gap in r²SCAN is typically 20 to 30% too narrow, by our tests."], "caution": "Some of these results are doubtful; see the notes after them.", "structure": {"cell": {"a": 6.8, "b": 11.753, "c": 6.506, "beta": 110.47}, "sites": [["Li", "2a", 0, 0, 0], ["Li", "2d", 0, 0.5, 0.5], ["Li", "4g", 0, 0.3358, 0], ["Ce", "4h", 0, 0.1668, 0.5], ["S", "4i", 0.2437, 0, 0.7534], ["S", "8j", 0.247, 0.1696, 0.2514]], "relaxed_in": "r²SCAN", "starting_structure": "a guess, made by putting other elements into another crystal's structure, and relaxing or resizing it with learned potentials"}, "values": {"refractive_index_at_long_wavelengths": 2.52, "electronic_permittivity": 6.35, "refractive_index_at_589_nm": 2.89, "refractive_index_at_589_nm_by_polarisation": {"perpendicular to the ab plane": 2.77, "along b": 2.93, "along a": 2.95}, "birefringence_at_long_wavelengths": 0.115, "birefringence_at_589_nm": 0.179, "abbe_number": null, "onset_of_direct_absorption_at_1_per_μm_eV": 2.45, "onset_above_band_gap_eV": 0.13, "onset_of_direct_absorption_at_10_per_μm_eV": 2.56, "direct_absorption_at_589_nm_per_μm": 0, "efficiency_of_an_ideal_solar_cell_0.5_μm_thick_by_direct_absorption_percent": 12.9}, "ground_state": {"method": "r²SCAN", "program": "dft", "energy_above_hull_meV_per_atom": 18, "magnetic_order": "none"}, "notes_on_the_results": {"notes": ["Every transition is moved up by 0.97 eV, which makes the least direct gap 2.39 eV, as in HSE06. The band gap in HSE06 is 2.33 eV, and without phonons nothing is absorbed between the two.", "The transition across r²SCAN's least direct gap, at the zone-boundary point k = (0, 0, 0.5), is forbidden or nearly so: its Kane energy 2|p|²/m is under 0.01 eV. No transition at that point up to 3.0 eV higher has a mean Kane energy of 1 eV.", "The polarisations' onsets lie close together: their spread, from where one reaches 1 per μm to where all do, is 0.03 eV.", "Up to 9 eV, the mean ε₂, smoothed by 0.1 eV, has peaks of 7.0 at 3.0 eV, 4.9 at 5.7 eV and 9.3 at 8.4 eV.", "The mean index rises by 0.9462 from 656 to 486 nm, for an Abbe number of 2.0, which doesn't count, since the crystal absorbs at or near those wavelengths.", "Sunlight (AM1.5G) offers 8.5 mA/cm² above the band gap of 2.33 eV, of which a film 500 nm thick on a mirror, with no reflection at its front, absorbs 6.9 by direct transitions. With only the radiative loss of a perfect absorber with that gap, a film's efficiency would be 12.9%.", "Spin–orbit coupling, which is left out, narrows the band gap by 0.08 eV, and may move the onsets by as much.", "The remaining notes are on the crystal's structure and ground state.", "Its Ce comes out tetravalent, with no moment, which is doubtful in a compound without N, O, F or Cl: in our tests Ce was trivalent in all 30 such compounds that had a gap and a measured structure, though most of their formulas ask for that. So the real crystal, if it exists, may have moments on Ce, and then a narrower gap or none, whatever the method's usual error."]}, "run_times": {"this_property": ["HSE06 single point with band energies (12 atoms, 4×4×4 k-mesh, bands at 1 k-point): 76 s on 16 vCPUs (Intel Xeon).", "r²SCAN single point with independent-particle optics (12 atoms, 80 k-points, 108 bands, k·p interpolation between the k-points): 87 s on 4 vCPUs (Intel Xeon).", "r²SCAN single point with independent-particle optics (12 atoms, 80 k-points, 1 k-point for the optics, 42 empty bands): 28 s on 4 vCPUs (Intel Xeon).", "Together these used 28 vCPU-minutes."]}}